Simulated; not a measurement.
{"formula": "Cu2InGaO4", "space_group": "P-3m1", "property": "large polarons", "method": {"name": "r²SCAN, by Fröhlich's model and Feynman's solution of it, from the band masses, the Born charges and the vibrations at Γ", "program": "dft", "known_error": "In our tests on six simple semiconductors and halides, the electrons' coupling lay within 20% of the value that follows from measurements in five (listed by Devreese, arXiv:cond-mat/0004497) and was half of it in CuCl (whose measured phonon we took from memory), and holes, edges of d or f bands and compounds of Pb, Bi or Po weren't tested."}, "notes": ["Spin–orbit coupling is left out. Where an edge is made of the levels of In, other than s levels, it can change that carrier's mass severalfold, and the other values change with the mass.", "Masses are in electron masses, at the polar phonons' energy from each band edge, and α is the Fröhlich coupling. The model leaves out short-range forces, which can trap a carrier whatever its α.", "The remaining notes are on the crystal's structure and ground state.", "r²SCAN binds monovalent Cu in oxides too weakly against divalent Cu and the metal, by about 0.1 eV for each Cu atom in our test against measurement. So it makes Cu₂O unstable against CuO and Cu, though the real one is stable.", "r²SCAN puts Cu's and Ag's filled d levels too high, so such a compound's gap is typically 0.8 to 1.5 eV too narrow, and can close."], "caution": "Some of these results are doubtful; see the notes after them.", "structure": {"cell": {"a": 3.132, "c": 11.548}, "sites": [["Cu", "2d", "1/3", "2/3", 0.2584], ["In", "1a", 0, 0, 0], ["Ga", "1b", 0, 0, 0.5], ["O", "2d", "1/3", "2/3", 0.0992], ["O", "2d", "1/3", "2/3", 0.4177]], "relaxed_in": "r²SCAN", "starting_structure": "a calculated one from the Open Quantum Materials Database"}, "values": {"electron_frohlich_coupling": 0.901, "electron_polaron_binding_meV": 56, "electron_polaron_mass_m_e": 0.57, "hole_frohlich_coupling": 2.63, "hole_polaron_binding_meV": 170, "hole_polaron_mass_m_e": 6.4, "mean_longitudinal_polar_phonon_meV": 61}, "ground_state": {"method": "r²SCAN", "program": "dft", "energy_above_hull_meV_per_atom": 66, "magnetic_order": "none"}, "notes_on_the_results": {"notes": ["ε∞ is 5.23 and ε₀ is 9.55, and 1/ε∞ − 1/ε₀, as a mean over directions, is 0.0853. The longitudinal polar modes that screen most lie between 42 and 88 meV.", "Electrons, at Γ: the conductivity mass is 0.49, and α uses ⟨√m⟩² = 0.49. Summed over the polar modes, α is 0.90, and with a mean phonon of 61 meV the length √(ħ/2mω) is 11.3 Å. The polaron is bound by 55.8 meV, and its mass is 0.57.", "Holes, at H: the conductivity mass is 3.5, and α uses ⟨√m⟩² = 4.3, over 2 bands. Summed over the polar modes, α is 2.63, and with a mean phonon of 62 meV the length √(ħ/2mω) is 3.8 Å. The polaron is bound by 170 meV, and its mass is 6.4. The bands' mixing, which is left out, would make the polaron heavier. By direction and band, the masses run from about 1.9 to 25 or more, so one mass stands for them only roughly. So heavy a carrier, with so short a length, may really be a small polaron, which this model doesn't describe.", "With so narrow a calculated gap, ε∞ and a light band's mass can be far off, and the polarons' values with them."]}, "run_times": {"this_property": ["r²SCAN DFPT Γ-point phonons, permittivity and Born charges with their ground state (8 atoms, 225 k-points, further k-points of its own for the field's response): 33 s on 16 vCPUs (AMD EPYC).", "r²SCAN single point with band energies, 4 runs (8 atoms, 300 k-points): from 8 s to 10 s (both of those: bands at 42 k-points) on 4 vCPUs (AMD EPYC), summing to 38 s.", "Together these used 11 vCPU-minutes."]}}